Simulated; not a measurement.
{"formula": "Zr6AgO", "space_group": "P-1", "property": "relaxed structure and formation energy", "method": {"name": "r²SCAN", "program": "dft", "known_error": "On alloys and other crystals with few anions or none in our tests, it missed measured formation enthalpies by 0.05 eV per atom and volumes by 1.5% on average. Its competing phases and elements may have used any of our builds. Put on one zero, their energies agreed within 0.13 meV per atom in nine of ten, but about one magnetic run in fifty ended in another state."}, "notes": ["A learned potential took the relaxation's first steps, and DFT finished it. No distortion of lower symmetry was looked for, except any that an order of spins or orbitals brings, so the crystal may be unstable against one.", "The hull is built from a list of measured and predicted phases of these elements, in the same method. Most of those were relaxed by a learned potential and then loosely by DFT, which in a few left the potential's cell as it was.", "In our tests the cohesive energies of 22 transition metals missed by 0.4 eV per atom on average, and a compound carries its elements' errors in proportion.", "The states at the Fermi level are averaged over about 0.1 eV.", "A label such as Zr1 counts that element's sites, in the structure's order.", "The formation energy is relative to ω-Zr (lower in r²SCAN than its usual form), fcc Ag and O₂ molecules.", "Our list of phases has no other structure of this formula, so none was compared."], "values": {"formation_energy_eV_per_atom": -0.689, "energy_above_hull_meV_per_atom": 109, "cohesive_energy_eV_per_atom": 5.67, "band_gap_eV": 0.0, "states_at_fermi_level_per_eV_per_atom": 0.85, "unenhanced_sommerfeld_coefficient_mJ_per_K2_per_mol_of_atoms": 2.0, "density_g_per_cm3": 6.98, "volume_Å3_per_atom": 19.97, "magnetic_order": "none", "dimensions_of_bonding": 3, "is_polar": false, "nearest_neighbours_Å": {"Zr–O": 2.21, "Zr–Ag": 2.77}, "neighbours": {"Zr1": "1 O at 2.21 Å, 1 Ag at 2.77 Å and 10 Zr at 2.85 to 3.56 Å", "Zr2": "1 O at 2.29 Å, 11 Zr at 2.85 to 3.56 Å and 1 Ag at 2.90 Å", "Zr3": "1 O at 2.37 Å, 2 Ag at 3.11 Å and 12 Zr at 3.12 to 3.56 Å", "Ag": "8 Zr (2 at 2.77, 2 at 2.90 and 4 at 3.11 Å) [cube]", "O": "6 Zr (2 at 2.21, 2 at 2.29 and 2 at 2.37 Å) [OZr₆ octahedron]"}, "lowest_mixture_of_other_formulas": [{"formula": "Zr2Ag", "space_group": "I4/mmm", "share_of_atoms": 0.375, "formation_energy_eV_per_atom": -0.097, "structure_is_from": "the Materials Project"}, {"formula": "Zr3O", "space_group": "R-3c", "share_of_atoms": 0.333, "formation_energy_eV_per_atom": -1.52, "structure_is_from": "the Materials Project"}, {"formula": "Zr6O", "space_group": "P-31c", "share_of_atoms": 0.292, "formation_energy_eV_per_atom": -0.875, "structure_is_by_analogy": true}], "energy_above_that_mixture_meV_per_atom": 109}, "structure": {"cell": {"a": 5.105, "b": 5.803, "c": 5.933, "alpha": 98.6, "beta": 112.98, "gamma": 89.57}, "sites": [["Zr", "2i", 0.0939, 0.6228, 0.2534], ["Zr", "2i", 0.2757, 0.1719, 0.5264], ["Zr", "2i", 0.4328, 0.7067, 0.8468], ["Ag", "1a", 0, 0, 0], ["O", "1h", 0.5, 0.5, 0.5]], "relaxed_in": "r²SCAN", "before_relaxation": {"source": "a calculated one from the Alexandria database", "space_group": "P-1", "cell": {"a": 5.164, "b": 5.772, "c": 5.956, "alpha": 99.06, "beta": 112.48, "gamma": 90.54}, "sites": [["Zr", "2i", 0.0982, 0.6179, 0.257], ["Zr", "2i", 0.28, 0.1669, 0.5343], ["Zr", "2i", 0.4349, 0.7085, 0.8508], ["Ag", "1a", 0, 0, 0], ["O", "1h", 0.5, 0.5, 0.5]]}}, "notes_on_the_results": {"notes": ["No lower state came from starting with parallel or opposed spins."]}, "run_times": {"relaxation_and_ground_state": ["The learned potential PET-MAD, first guess at the structure, which DFT may not use (8 atoms): 12 s on 4 vCPUs (AMD EPYC).", "r²SCAN single point, 3 runs (8 atoms): from 18 s (210 k-points, light settings) to 34 s (64 k-points, spin-polarised) on 4 vCPUs (Intel Xeon), summing to 71 s.", "r²SCAN single point, 15 runs: from 9 s (8 atoms, 210 k-points, spin-polarised, light settings) to 45 s (16 atoms, 120 k-points, spin-polarised, light settings) on 16 vCPUs, summing to 6.2 min.", "r²SCAN relaxation (8 atoms, 280 k-points, 7 steps): 21 s on 16 vCPUs (Intel Xeon).", "r²SCAN single point with band energies (8 atoms, 324 k-points, bands at 694 k-points): 22 s on 16 vCPUs (Intel Xeon).", "Together these used 1.9 vCPU-hours."]}}